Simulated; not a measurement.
{"series": "ZrO2 with 2 Sr on cation sites and 2 anion vacancies, in a cell of 32 formula units, stress-free", "what_changes": "the dopants' arrangement", "about": "These values are gathered from the members' own records, and the series may have further members that aren't given here. A pair of members is compared in the methods that have both. The methods disagree on it if two put it in opposite orders, each by more than any stated margin, and it's otherwise too close to tell if one is within that margin. Signs are counted likewise. A percentage is null where the mean size is within the margin. Agreement between methods doesn't show that they're right.", "quantities": [{"quantity": "the monoclinic (P2₁/c) phase's energy over the polar phase's, in meV per formula unit", "methods_and_checks": ["DFT, from structures that the learned potential PET-MAD proposed. Each semilocal functional has its own relaxations, and any other method is a single point on those of r²SCAN+rVV10. The nearest checks against measurements follow, for r²SCAN+rVV10. The tetragonal phase's energy over the monoclinic's at 0 K, against the heats of that change in hot HfO2 and ZrO2: 28% too high on 2 values (mark 30%); the change is 98% off. This missed our marks. Whether the dopants with which one lab found a high remanent polarisation (Y, La, Sr, Ba, Nd, Sm and Er) favour polar over monoclinic HfO2, at 6.25%, more than those with a low one (Al, Ga, In, Mg, Co and Ni): 42 of 42 pairs go the right way. This met our marks. The order within either group wasn't tested. Which way HfO2's phases move with more Y, Sr, Ba, Mg or Ce, against experiment: 5 of 6 go the right way. This met our marks. The wrong one is Mg's."], "members": [{"member": "in quasi-random arrangement 1", "r²SCAN": -14.4, "PBEsol": -17.2, "LDA": -3.8, "HSE06": -29.1}, {"member": "in quasi-random arrangement 2", "note": "The polar phase isn't kept in LDA. Its own record lists a doubt. The cell that is listed as the polar phase is strongly distorted, and lies 31% of the way to the tetragonal phase.", "r²SCAN": -24.9, "PBEsol": -28.6, "HSE06": -39.2}, {"member": "in quasi-random arrangement 3", "r²SCAN": -23.4, "PBEsol": -25.5, "LDA": -12.7, "HSE06": -34.7}, {"member": "filling adjacent cation planes in turn, normal to the polar phase's b axis", "r²SCAN": -21.8, "PBEsol": -25.5, "LDA": -13.3, "HSE06": -32.0}, {"member": "filling adjacent cation planes in turn, normal to the polar phase's c axis", "r²SCAN": -35.8, "PBEsol": -39.0, "LDA": -28.6, "HSE06": -49.5}]}, {"quantity": "the tetragonal (P4₂/nmc) phase's energy over the polar phase's, in meV per formula unit", "methods_and_checks": ["DFT, from structures that the learned potential PET-MAD proposed. Each semilocal functional has its own relaxations, and any other method is a single point on those of r²SCAN+rVV10. The nearest checks against measurements follow, for r²SCAN+rVV10. The tetragonal phase's energy over the monoclinic's at 0 K, against the heats of that change in hot HfO2 and ZrO2: 28% too high on 2 values (mark 30%); the change is 98% off. This missed our marks. Whether the dopants with which one lab found a high remanent polarisation (Y, La, Sr, Ba, Nd, Sm and Er) favour polar over monoclinic HfO2, at 6.25%, more than those with a low one (Al, Ga, In, Mg, Co and Ni): 42 of 42 pairs go the right way. This met our marks. The order within either group wasn't tested. Which way HfO2's phases move with more Y, Sr, Ba, Mg or Ce, against experiment: 5 of 6 go the right way. This met our marks. The wrong one is Mg's."], "members": [{"member": "in quasi-random arrangement 1", "r²SCAN": -7.7, "PBEsol": -14.3, "LDA": -34.1, "HSE06": -8.4}, {"member": "in quasi-random arrangement 2", "note": "The polar phase isn't kept in LDA. Its own record lists a doubt. The cell that is listed as the polar phase is strongly distorted, and lies 31% of the way to the tetragonal phase.", "r²SCAN": -21.0, "PBEsol": -25.9, "HSE06": -20.2}, {"member": "in quasi-random arrangement 3", "note": "In r²SCAN+rVV10 the tetragonal cell is nearer to the cubic phase than to the tetragonal one. A cell that was begun as the Pbcn phase ended nearest to the tetragonal one, 9.5 meV per formula unit lower in r²SCAN+rVV10, and isn't counted.", "r²SCAN": -21.8, "PBEsol": -25.8, "LDA": -43.4, "HSE06": -24.7}, {"member": "filling adjacent cation planes in turn, normal to the polar phase's b axis", "r²SCAN": -14.2, "PBEsol": -20.9, "LDA": -38.0, "HSE06": -16.6}, {"member": "filling adjacent cation planes in turn, normal to the polar phase's c axis", "note": "Its own record lists a doubt. The cell that is listed as tetragonal is so only on average. It has distorted with the cell's own period, and only 44% of the Hf and Zr that could have eight bonds keep them. An undistorted tetragonal phase would lie higher.", "r²SCAN": -15.5, "PBEsol": -17.0, "LDA": -25.4, "HSE06": -16.8}]}, {"quantity": "the polar phase's gap, in eV", "methods_and_checks": ["DFT, from structures that the learned potential PET-MAD proposed. Each semilocal functional has its own relaxations, and any other method is a single point on those of r²SCAN+rVV10. The gap counts a defect's level. The nearest checks against measurements follow. The HSE06 gap, against a film of Hf0.5Zr0.5O2: 6% too high on 1 value (mark 10%). This met our marks."], "members": [{"member": "in quasi-random arrangement 1", "r²SCAN+rVV10": 3.94, "r²SCAN": 3.99, "PBEsol": 3.49, "LDA": 3.46, "HSE06": 5.04}, {"member": "in quasi-random arrangement 2", "note": "The polar phase isn't kept in LDA. Its own record lists a doubt. The cell that is listed as the polar phase is strongly distorted, and lies 31% of the way to the tetragonal phase.", "r²SCAN+rVV10": 4.1, "r²SCAN": 4.13, "PBEsol": 3.61, "HSE06": 5.22}, {"member": "in quasi-random arrangement 3", "r²SCAN+rVV10": 3.94, "r²SCAN": 3.98, "PBEsol": 3.5, "LDA": 3.46, "HSE06": 5.05}, {"member": "filling adjacent cation planes in turn, normal to the polar phase's b axis", "r²SCAN+rVV10": 3.86, "r²SCAN": 3.93, "PBEsol": 3.43, "LDA": 3.39, "HSE06": 4.95}, {"member": "filling adjacent cation planes in turn, normal to the polar phase's c axis", "r²SCAN+rVV10": 4.03, "r²SCAN": 4.06, "PBEsol": 3.57, "LDA": 3.55, "HSE06": 5.14}], "agreement": {"margin": 0.03, "all methods": {"on_each_member's_sign": {"agree": 5, "disagree": 0}, "on_each_pair's_order": {"agree": 9, "disagree": 0, "too_close_to_tell": 1}}, "r²SCAN against r²SCAN+rVV10": {"on_each_member's_sign": {"agree": 5, "disagree": 0}, "on_each_pair's_order": {"agree": 9, "disagree": 0, "too_close_to_tell": 1}, "mean_difference": 0.044, "mean_absolute_difference_as_percent_of_the_mean_size": 1.1, "mean_absolute_difference_in_changes_between_members_as_percent_of_their_mean_size": 17.5}, "PBEsol against r²SCAN+rVV10": {"on_each_member's_sign": {"agree": 5, "disagree": 0}, "on_each_pair's_order": {"agree": 9, "disagree": 0, "too_close_to_tell": 1}, "mean_difference": -0.454, "mean_absolute_difference_as_percent_of_the_mean_size": 11.4, "mean_absolute_difference_in_changes_between_members_as_percent_of_their_mean_size": 24.6}, "HSE06 against r²SCAN+rVV10": {"on_each_member's_sign": {"agree": 5, "disagree": 0}, "on_each_pair's_order": {"agree": 9, "disagree": 0, "too_close_to_tell": 1}, "mean_difference": 1.11, "mean_absolute_difference_as_percent_of_the_mean_size": 27.8, "mean_absolute_difference_in_changes_between_members_as_percent_of_their_mean_size": 12.3}, "LDA against r²SCAN+rVV10": {"on_each_member's_sign": {"agree": 4, "disagree": 0}, "on_each_pair's_order": {"agree": 5, "disagree": 0, "too_close_to_tell": 1}, "mean_difference": -0.478, "mean_absolute_difference_as_percent_of_the_mean_size": 12.1, "mean_absolute_difference_in_changes_between_members_as_percent_of_their_mean_size": 5.9}}}, {"quantity": "the barrier to uniform reversal across the cation planes, in meV per formula unit", "methods_and_checks": ["DFT, from structures that the learned potential PET-MAD proposed. Each semilocal functional has its own relaxations, and any other method is a single point on those of r²SCAN+rVV10. A barrier is its top over the starting state, so it leaves out the larger climb from any lower structure on the way. Barriers have no measured values. The nearest checks against measurements follow, for r²SCAN+rVV10. The steepest slope of a uniform reversal's energy against its polarisation, on the route where it's least, against the coercive fields along c of (111) HfO2 films with Ce, Y or Zr: 7.7 times as large on 5 values (mark 50%). This missed our marks. Films switch by nuclei and moving walls."], "members": [{"member": "in quasi-random arrangement 1", "r²SCAN+rVV10": 117.9, "r²SCAN": 126.9, "PBEsol": 120.2, "LDA": 119.7, "HSE06": 142.9}, {"member": "in quasi-random arrangement 2", "note": "The polar phase isn't kept in LDA. Its own record lists a doubt. The cell that is listed as the polar phase is strongly distorted, and lies 31% of the way to the tetragonal phase.", "r²SCAN": 175.1, "PBEsol": 161.6, "HSE06": 193.4}, {"member": "in quasi-random arrangement 3", "r²SCAN+rVV10": 125.4, "r²SCAN": 134.9, "PBEsol": 128.8, "LDA": 126.8, "HSE06": 153.3}, {"member": "filling adjacent cation planes in turn, normal to the polar phase's b axis", "r²SCAN+rVV10": 164.0, "r²SCAN": 172.0, "PBEsol": 166.0, "LDA": 156.9, "HSE06": 190.6}, {"member": "filling adjacent cation planes in turn, normal to the polar phase's c axis", "r²SCAN+rVV10": 128.2, "r²SCAN": 138.4, "PBEsol": 132.2, "LDA": 132.0, "HSE06": 157.4}]}, {"quantity": "the barrier on the lowest free path found, in meV per formula unit", "methods_and_checks": ["DFT, from structures that the learned potential PET-MAD proposed. Each semilocal functional has its own relaxations, and any other method is a single point on those of r²SCAN+rVV10. A barrier is its top over the starting state, so it leaves out the larger climb from any lower structure on the way. On a free path the rows of atoms needn't reverse in step, so its barrier depends on the cell's size. The main method is r²SCAN+rVV10. The other methods have only the saddle that is highest in the main one. Barriers have no measured values. The nearest checks against measurements follow, for r²SCAN+rVV10. The steepest slope of a uniform reversal's energy against its polarisation, on the route where it's least, against the coercive fields along c of (111) HfO2 films with Ce, Y or Zr: 7.7 times as large on 5 values (mark 50%). This missed our marks. Films switch by nuclei and moving walls."]}, {"quantity": "the polarisation that reverses across the cation planes, in μC/cm²", "methods_and_checks": ["DFT, from structures that the learned potential PET-MAD proposed. Each semilocal functional has its own relaxations, and any other method is a single point on those of r²SCAN+rVV10. The nearest checks against measurements follow, for r²SCAN+rVV10. The polarisation by the tetragonal route, against spontaneous ones inferred from Y-doped HfO2 films: 12% off on 3 values (mark 20%). This met our marks. That polarisation, against √3 times the remanent one of (111) HfO2 films with Ce, Y or Zr: 2.1 times as large on 5 values (mark 20%); the changes are 46% off; 2 of 2 go the right way. This missed our marks. A remanent value counts only the part of a film that is polar and switches."], "members": [{"member": "in quasi-random arrangement 1", "r²SCAN+rVV10": 62.3, "r²SCAN": 63.5, "PBEsol": 62.5, "LDA": 62.7}, {"member": "in quasi-random arrangement 2", "note": "The polar phase isn't kept in LDA. Its own record lists a doubt. The cell that is listed as the polar phase is strongly distorted, and lies 31% of the way to the tetragonal phase.", "r²SCAN": 73.8, "PBEsol": 73.0}, {"member": "in quasi-random arrangement 3", "r²SCAN+rVV10": 62.0, "r²SCAN": 63.2, "PBEsol": 62.3, "LDA": 62.6}, {"member": "filling adjacent cation planes in turn, normal to the polar phase's b axis", "r²SCAN+rVV10": 63.5, "r²SCAN": 64.6, "PBEsol": 63.5, "LDA": 63.6}, {"member": "filling adjacent cation planes in turn, normal to the polar phase's c axis", "r²SCAN+rVV10": 60.2, "r²SCAN": 61.5, "PBEsol": 60.6, "LDA": 61.5}]}]}